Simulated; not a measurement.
{"formula": "Bi2S3", "space_group": "Pnma", "property": "the electronic and static permittivities, Born charges and optical vibrations at Γ", "method": {"name": "the dielectric response, starting from the crystal as relaxed in LDA", "program": "our DFT code", "run_in": "LDA", "as_run": ["Our DFT code calculated the response to a field and the vibrations at Γ by perturbation theory in LDA, for the relaxed crystal. The k-mesh may be coarse for the vibrations. It wasn't refined further, since a small error in their forces would change the static permittivity by under 4%."], "by_quantity": ["birefringence: LDA, of the electrons alone, at long wavelengths; in size", "refractive index: LDA, of the electrons alone, at long wavelengths"], "in_general": "Perturbation theory gives the electronic permittivity and, except in most magnets, the Born charges. Where it can't take the ground state's functional, another stands in. Harmonic vibrations give the ions' part. Against measurements, r²SCAN's electronic permittivity was typically 5% off (HSE06's 2%), at worst 31% high or 66% low, and the top frequency 3%. Across 120 crystals, r²SCAN's static permittivity was typically 4% off below 20, and 21% above. Our DFT code gives the electrons' response and force constants. A repeat uses VASP. Our own scripts take slopes where runs give only forces or Berry phases, impose symmetry and sum rules, find the modes, and apply Gonze and Lee's formulas."}, "notes": ["Our DFT code calculated the response to a field and the vibrations at Γ by perturbation theory in LDA, for the relaxed crystal. The k-mesh may be coarse for the vibrations. It wasn't refined further, since a small error in their forces would change the static permittivity by under 4%."], "caution": "Some of these results are doubtful; see the notes after them.", "values": {"electronic_permittivity": 16.49, "static_permittivity": 69.0, "refractive_index": 4.06, "birefringence": 0.394, "lowest_optical_vibration_at_Γ_in_cm⁻¹": 26, "highest_vibration_at_Γ_without_the_longitudinal_shift_in_cm⁻¹": 291, "highest_vibration_at_Γ_with_the_longitudinal_shift_in_cm⁻¹": 291}, "structure": {"cell": {"a": 11.012, "b": 3.94, "c": 10.833}, "sites": [["Bi", "4c", 0.0047, 0.25, 0.1756], ["Bi", "4c", 0.332, 0.25, 0.9699], ["S", "4c", 0.0499, 0.25, 0.6294], ["S", "4c", 0.219, 0.25, 0.3045], ["S", "4c", 0.3768, 0.25, 0.5573]], "relaxed_in": "LDA", "starting_structure": "a measured one from the Crystallography Open Database"}, "notes_on_the_results": {"notes": ["Electronic permittivity ε∞, with the ions held: 14.50 along a, 17.30 along b and 17.66 along c, with a mean of 16.49. Well below the gap and above the vibrations, the mean gives a refractive index of 4.060, and the birefringence is 0.394. Light that passes straight through the layers has indices of 4.160 and 4.202, which differ by 0.042. In LDA, whose gaps are usually too narrow, the least direct gap is only 1.17 eV, and spin–orbit coupling is left out, so the index and the figures that follow from it may be far off.", "Born charges in e, as means over directions: Bi1 +5.79 (principal values +4.29, +5.51 and +7.58), Bi2 +5.25 (principal values +4.24, +4.61 and +6.90), S1 −3.77 (principal values −4.62, −4.23 and −2.46), S2 −3.40 (principal values −4.02, −3.58 and −2.60), S3 −3.87 (principal values −4.60, −4.56 and −2.46).", "Static permittivity, with the ions free and the cell held: 33.5 along a, 86.0 along b and 87.6 along c, with a mean of 69.0. For a field straight across the layers it is 33.5. Of the 52.5 that the ions add to the mean, 18.4 comes from the vibration at 118 cm⁻¹ (kinetic energy 81% S and 19% Bi), 11.9 from that at 122 cm⁻¹ (79% S and 21% Bi) and 5.91 from that at 68 cm⁻¹ (82% Bi and 18% S). The lowest vibration that adds 0.1 or more is at 29 cm⁻¹ (91% Bi), and adds 1.58. The polar vibrations' mean frequency, weighted by what each adds and taken over inverse squares, is 82 cm⁻¹.", "Optical vibrations at Γ, without the longitudinal shift, run from 26 to 291 cm⁻¹, and number 57. The lowest one's kinetic energy is 87% Bi and 13% S, and the highest one's 93% S. With the field that a long polar wave brings, the highest frequency in any direction is 291 cm⁻¹."], "on_the_method": {"caveats": ["In LDA, whose gaps are usually too narrow, the least direct gap is only 1.17 eV, and spin–orbit coupling is left out, so the index and the figures that follow from it may be far off."]}}, "run_times": {"this_calculation": ["Our DFT code, LDA DFPT Γ-point phonons, permittivity and Born charges with their ground state (20 atoms, 48 k-points, 256-point k-mesh for the field's response in a reduced basis): 23 min on 16 vCPUs (Intel Xeon).", "Our DFT code, LDA DFPT permittivity and Born charges with their ground state (20 atoms, 216 k-points, 864-point k-mesh for the field's response in a reduced basis): 13 min on 32 vCPUs (Intel Xeon).", "Together these used 13 vCPU-hours."]}}